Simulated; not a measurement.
{"film": "hydrogenated amorphous silicon carbonitride (SiCN:H) with 39% H", "guest": "V", "method": "Plane-wave PAW DFT in our DFT code, at Γ, in fixed periodic cells with one added atom of the guest. Many starts were proposed by a learned potential, and r²SCAN found every structure here, with a cutoff of 330 eV, coarse grids and a held total spin. Energies are single points at those structures, with a free spin and the program's search for lower electronic states, in r²SCAN, r²SCAN+rVV10 and PBEsol at 570 eV, and in HSE06 and DD-PBE0 at 510 eV. (The cutoffs are smooth, and the program's warnings quote their upper ends, 10% higher.) Another method may prefer another site, spin or path than r²SCAN's. DD-PBE0 is PBE0 with 1/ε∞ of exact exchange, here 0.3. A full shell with a wide gap was tested for a magnetic state only in r²SCAN. There is no spin–orbit coupling, and no thermal or zero-point term. A cell's highest filled and lowest empty Kohn–Sham levels are given where they lie at the guest, shifted for its images, which can put them outside the gap.", "cells": "The film is modelled by 5 periodic cells, with no surface, which were chosen from 12 for a low energy and a wide gap. Each was built from chosen groups, with no dangling bond, by Wooten, Winer and Weaire's bond switching on our own rough springs, at a chosen 1.9 g/cm³, so its chemistry is assumed, and a deposited film has more defects. The learned potential PET-MAD-S 1.6 then relaxed each, with or without a brief anneal, and kept whichever of 50 or more local disturbances lowered it, and r²SCAN+rVV10 relaxed it to zero stress. This record uses 4 of them.", "check_against_measurements": "We found no measured energy of solution or charge level to check these against. Ten ions' bonds in silica, two silicate glasses and As₂Se₃ were a mean of 3.7% from those in X-ray absorption, and mostly too long, which missed our mark of 3%. The measured ions have compensating charges nearby, which these lack, and six are in a glass of another composition.", "known_errors": "Cells scatter by a median 0.14 eV, and in 10 trials another seed's first search moved the stablest energy by a mean of 0.15 eV (each about 6% of a typical one), and at worst by 0.65 eV. In cells four times as large, 9 energies at charge +1 moved by a mean of 0.02 eV (about 1%), 16 at +2 by 0.10 eV (2%), and 10 at higher charges by 0.25 eV (5%), and at worst by 0.53 eV. About a tenth of charged sites have a potential that is centred away from the guest, and can be further off. VASP's r²SCAN, at the same structures, differed from 21 energies of solution by a mean of 0.04 eV (1.5%). A search twice as hard found a site over 0.1 eV lower for 16 of 81 charges, and ended that much higher for 3. Real films have rarer and deeper sites, and other defects, than a few small cells do, and their density may differ.", "film_alone": {"atoms_in_a_cell": {"Si": 36, "N": 22, "C": 28, "H": 54}, "density_g_per_cm3": 1.89, "r²SCAN_permittivity_at_Γ_as_a_median_of_three_cells": {"static": 4.92, "optical": 3.31}, "gap_at_Γ_eV": {"r²SCAN": 4.04, "r²SCAN+rVV10": 3.95, "PBEsol": 3.52, "HSE06": 4.76, "DD-PBE0": 5.89}}, "definitions": "An energy of solution is that of moving one atom from its own crystal (bcc V, relaxed in each semilocal method on a dense mesh), or from the vacuum, to the lowest site found in a cell. Any electrons go to or from the middle of that method's gap. A real contact sets another Fermi level, and each eV higher adds the charge × 1 eV, so a negative energy needn't mean that the metal dissolves. A charge is the whole cell's, and needn't be the guest's oxidation state. Its images are corrected by Kumagai and Oba's scheme. Charges from 0 to +3 were tried. A learned potential relaxed over 100 starts in a cell, in its voids and its bonds, and at each charge r²SCAN relaxed the lowest few and some others. In cell 4 r²SCAN also started from low sites found there for Ta, Cu and Ga. In cell 2 r²SCAN also started from low sites found there for Ti. The guest replaces no atom, so a slow reaction with the film could end lower. A charge has values only if r²SCAN leaves no loose electron, hole or spin in the film in at least half of the cells, though the film's own bonds may take up or give a pair of electrons. A level under 0 or over the gap lies in a band. Two of the film's atoms count as bonded up to 0.33 Å over their covalent radii's sum, unless both are Si, Ge, B or P and they share two or more N, O or C neighbours. A bond is listed as broken or made only if their distance also changes by over 0.5 Å, and a metal's contacts with metals, Si or Ge aren't listed.", "stablest_charge_at_mid-gap": {"r²SCAN": "0", "r²SCAN+rVV10": "0", "PBEsol": "0", "HSE06": "0", "DD-PBE0": "0"}, "its_mean_energy_of_solution_eV": {"from_its_crystal": {"r²SCAN": 0.92, "r²SCAN+rVV10": 0.89, "PBEsol": 1.9}, "from_the_free_atom": {"r²SCAN": -3.73, "r²SCAN+rVV10": -4.03, "PBEsol": -4.08, "HSE06": -3.27, "DD-PBE0": -3.27}}, "references'_moments_μB": {"the_free_atom": 5.0}, "mean_charge_levels_over_the_valence_edge_eV": {"r²SCAN": {"+3/+2": -0.79, "+2/+1": 0.73, "+1/0": 1.52}, "r²SCAN+rVV10": {"+3/+2": -0.78, "+2/+1": 0.73, "+1/0": 1.52}, "PBEsol": {"+3/+2": -0.67, "+2/+1": 0.64, "+1/0": 1.58}, "HSE06": {"+3/+2": -0.32, "+2/+1": 1.41, "+1/0": 1.97}, "DD-PBE0": {"+3/+2": 0.21, "+2/+1": 2.03, "+1/0": 2.52}}, "methods_agree_on": {"the_stablest_charge": true, "the_sign_from_its_crystal": true, "the_sign_from_the_free_atom": true}, "by_charge": {"0": {"mean_from_its_crystal_eV": {"r²SCAN": 0.92, "r²SCAN+rVV10": 0.89, "PBEsol": 1.9}, "mean_from_the_free_atom_eV": {"r²SCAN": -3.73, "r²SCAN+rVV10": -4.03, "PBEsol": -4.08, "HSE06": -3.27, "DD-PBE0": -3.27}, "r²SCAN_lowest_sites": {"cell 1": {"from_its_crystal_eV": 1.26, "film's_bonds_changed": {"broken": {"Si–N": 1, "Si–H": 1, "N–H": 1}, "made": {"Si–H": 2}}, "neighbours_Å": "N 1.94, N 1.97, N 2.19", "guest's_Bader_charge_e": 1.32, "cell's_moment_μB": 3.0, "guest's_Hirshfeld_moment_μB": 2.65, "highest_filled_level": {"over_the_film's_valence_edge_eV": 1.55, "share_on_the_guest": 0.73}, "lowest_empty_level": {"over_the_film's_valence_edge_eV": 3.34, "share_on_the_guest": 0.64}, "atoms_within_3.6_Å_of_the_guest_xyz": "N 0.31 0.52 -1.85; N 1.58 -1.02 0.59; N -1.53 -1.56 0.17; H -2.07 -1.44 1.03; Si 1.99 -2.06 -0.70; H -1.97 0.22 2.20; Si -0.64 -0.26 -3.08; Si 1.53 -1.85 2.08; Si -0.65 -3.13 0.37; Si -2.63 -1.61 -1.23; H -1.90 2.72 -0.19; Si 1.47 1.63 -2.51; H 0.21 2.85 1.77; N -1.47 -1.72 -2.52; H 2.49 -1.35 -1.90; H 1.18 -0.87 3.13; C 0.58 -3.28 -1.05; H -2.41 1.15 -2.39"}, "cell 2": {"from_its_crystal_eV": 0.68, "film's_bonds_changed": {"broken": {"Si–N": 1, "N–H": 1, "C–H": 1}, "made": {"Si–H": 1, "C–H": 1}}, "neighbours_Å": "H 2.00, N 2.03, N 2.12, N 2.18, N 2.20, C 2.60, Si 2.81", "guest's_Bader_charge_e": 1.41, "cell's_moment_μB": 3.0, "guest's_Hirshfeld_moment_μB": 2.44, "highest_filled_level": {"over_the_film's_valence_edge_eV": 1.89, "share_on_the_guest": 0.71}, "atoms_within_3.6_Å_of_the_guest_xyz": "H 0.05 -2.00 0.11; N 0.37 2.00 0.06; N 0.45 0.04 -2.07; N 2.15 -0.35 0.04; N -2.12 0.35 -0.47; C -0.47 -2.12 1.09; C -0.87 0.80 2.32; Si 0.62 1.90 1.70; Si 2.10 -0.48 -1.61; H -2.66 -0.50 -0.33; H 0.02 -0.65 -2.67; Si -0.32 -0.99 2.61; Si -2.33 1.25 1.12; H -1.53 -2.32 0.91; H -1.40 -2.06 -1.72; Si 0.17 1.66 -2.68; N 2.22 1.31 2.16; H -0.03 -3.07 1.41; Si 3.24 0.35 1.10; N -1.36 2.31 -2.21; Si 1.25 3.22 -0.65; Si -2.70 1.28 -1.91; H -1.54 3.22 0.11; H 2.19 -1.88 -2.12"}, "cell 3": {"from_its_crystal_eV": 1.69, "film's_bonds_changed": {"broken": {"N–H": 1}}, "neighbours_Å": "H 1.71, H 1.95, N 2.04, N 2.26", "guest's_Bader_charge_e": 1.3, "cell's_moment_μB": 3.0, "guest's_Hirshfeld_moment_μB": 2.66, "highest_filled_level": {"over_the_film's_valence_edge_eV": 1.99, "share_on_the_guest": 0.72}, "lowest_empty_level": {"over_the_film's_valence_edge_eV": 3.31, "share_on_the_guest": 0.65}, "atoms_within_3.6_Å_of_the_guest_xyz": "H -0.91 0.43 -1.38; H -0.64 -1.80 0.38; N -0.69 0.08 1.92; N 1.92 -0.33 -1.14; Si -0.76 -1.61 1.93; H 2.34 0.24 1.71; H 1.76 2.19 0.79; Si 1.94 0.62 -2.61; C 3.00 -0.56 1.36; H -0.87 -1.68 -2.77; Si 2.39 -2.03 -1.44; H -3.34 0.62 0.75; Si 2.19 -2.25 1.53; N 1.89 -2.97 -0.09; Si 3.54 -0.17 -0.35; Si -0.72 0.92 3.40"}, "cell 4": {"from_its_crystal_eV": 0.06, "film's_bonds_changed": {"broken": {"Si–C": 1, "Si–N": 1, "Si–H": 1, "N–H": 1, "C–H": 1}, "made": {"Si–H": 2, "Si–N": 1, "C–H": 1}}, "neighbours_Å": "H 1.75, H 1.87, H 1.91, N 2.03, H 2.16, C 2.27", "guest's_Bader_charge_e": 1.27, "cell's_moment_μB": 3.0, "guest's_Hirshfeld_moment_μB": 2.45, "highest_filled_level": {"over_the_film's_valence_edge_eV": 1.23, "share_on_the_guest": 0.55}, "lowest_empty_level": {"over_the_film's_valence_edge_eV": 3.54, "share_on_the_guest": 0.53}, "atoms_within_3.6_Å_of_the_guest_xyz": "H -1.50 0.90 -0.17; H 1.72 -0.75 -0.05; H -0.37 -0.87 -1.66; N 0.03 1.00 1.76; H 0.48 1.88 -0.94; C -1.47 -1.59 0.70; Si -2.39 0.00 0.80; Si -1.39 -1.96 -1.12; Si 2.26 -1.06 1.36; C 0.87 2.79 -0.41; Si 0.13 2.67 1.37; C 1.01 -1.43 2.61; H -1.52 1.10 -2.58; Si -0.42 -2.51 1.96; Si 0.36 0.16 3.22; H 1.84 -1.40 -2.58; H 2.32 0.96 -2.48"}}}, "+1": {"mean_from_its_crystal_eV": {"r²SCAN": 1.42, "r²SCAN+rVV10": 1.34, "PBEsol": 2.07}, "mean_from_the_free_atom_eV": {"r²SCAN": -3.23, "r²SCAN+rVV10": -3.57, "PBEsol": -3.9, "HSE06": -2.86, "DD-PBE0": -2.84}, "r²SCAN_lowest_sites": {"cell 1": {"from_its_crystal_eV": 2.21, "charge_correction_in_that_eV": 0.31, "film's_bonds_changed": {"broken": {"N–H": 1}}, "neighbours_Å": "H 1.64, N 1.90, N 2.08, N 2.11", "guest's_Bader_charge_e": 1.61, "cell's_moment_μB": 2.0, "guest's_Hirshfeld_moment_μB": 1.87, "highest_filled_level": {"over_the_film's_valence_edge_eV": -0.38, "share_on_the_guest": 0.69}, "lowest_empty_level": {"over_the_film's_valence_edge_eV": 1.45, "share_on_the_guest": 0.58}, "atoms_within_3.6_Å_of_the_guest_xyz": "H -0.52 1.37 0.74; N 1.62 -0.89 0.45; N -1.37 -1.56 -0.01; N 0.88 0.01 -1.92; Si 1.78 -1.46 -1.17; H -1.95 -1.49 0.84; H -1.84 0.24 2.18; H -1.76 1.19 -2.21; Si -0.43 -3.13 0.20; H -1.52 2.78 -0.36; Si 1.89 -2.02 1.74; Si -0.30 -0.40 -3.24; Si -2.45 -1.66 -1.46; H 0.61 2.96 1.69; C 0.85 -3.14 -1.24; N -1.25 -1.78 -2.72; Si 1.90 1.47 -2.59; H -3.21 -0.42 -1.55"}, "cell 2": {"from_its_crystal_eV": 0.87, "charge_correction_in_that_eV": 0.33, "film's_bonds_changed": {"broken": {"Si–N": 1, "C–H": 1}, "made": {"Si–H": 1}}, "neighbours_Å": "N 1.95, N 2.04, C 2.08, N 2.08, N 2.40, C 2.75", "guest's_Bader_charge_e": 1.68, "cell's_moment_μB": 2.0, "guest's_Hirshfeld_moment_μB": 1.77, "highest_filled_level": {"over_the_film's_valence_edge_eV": 0.27, "share_on_the_guest": 0.65}, "lowest_empty_level": {"over_the_film's_valence_edge_eV": 1.68, "share_on_the_guest": 0.69}, "atoms_within_3.6_Å_of_the_guest_xyz": "N 0.60 1.84 0.22; N 0.54 0.10 -1.96; C -0.19 -1.75 1.09; N -2.01 0.41 -0.34; N 2.34 -0.48 0.16; H -2.52 -0.47 -0.20; H -1.21 -2.13 0.91; H 0.08 -0.57 -2.57; Si 2.18 -0.46 -1.57; C -0.80 0.84 2.49; H 2.29 -1.44 0.51; Si 0.71 1.89 1.89; H 0.50 -2.57 0.93; Si -2.24 1.31 1.28; H -1.27 -2.09 -1.58; Si -0.22 -0.97 2.76; Si 0.27 1.76 -2.58; N -1.24 2.36 -1.99; Si -2.61 1.34 -1.79; Si 1.36 3.19 -0.48; N 2.33 1.31 2.30; H 2.23 -1.87 -2.01; H -1.45 3.24 0.18"}, "cell 3": {"from_its_crystal_eV": 1.58, "charge_correction_in_that_eV": 0.26, "film's_bonds_changed": {"broken": {"Si–N": 1, "N–H": 1}, "made": {"Si–N": 1}}, "neighbours_Å": "H 1.68, H 1.87, N 2.02, N 2.13, N 2.25, N 2.35", "guest's_Bader_charge_e": 1.59, "cell's_moment_μB": 2.0, "guest's_Hirshfeld_moment_μB": 1.82, "highest_filled_level": {"over_the_film's_valence_edge_eV": 0.35, "share_on_the_guest": 0.7}, "lowest_empty_level": {"over_the_film's_valence_edge_eV": 1.99, "share_on_the_guest": 0.65}, "atoms_within_3.6_Å_of_the_guest_xyz": "H 0.14 1.63 -0.40; H 1.82 0.26 0.33; N 0.21 0.10 2.00; N 0.80 -1.06 -1.67; N -1.51 0.05 -1.67; N -1.19 -2.02 -0.15; Si 1.74 0.75 1.80; Si 0.27 -2.51 -0.99; Si -0.19 -0.25 -2.83; H -2.01 0.92 -1.80; Si -2.49 -1.28 -1.11; H -1.46 -2.60 0.64; Si -1.19 0.29 2.94; N -2.44 -0.74 2.09; H 1.04 2.87 1.33; H 1.21 -3.12 -0.02; H -2.68 1.99 0.75; N 1.91 2.48 1.67; H 3.47 0.13 -0.73"}, "cell 4": {"from_its_crystal_eV": 1.0, "charge_correction_in_that_eV": 0.3, "film's_bonds_changed": {"broken": {"Si–C": 1, "Si–N": 1, "Si–H": 1, "N–H": 1, "C–H": 1}, "made": {"Si–H": 2, "Si–N": 1, "C–H": 1}}, "neighbours_Å": "H 1.73, N 1.85, H 1.87, H 1.98, H 2.17, C 2.23", "guest's_Bader_charge_e": 1.48, "cell's_moment_μB": 2.0, "guest's_Hirshfeld_moment_μB": 1.86, "highest_filled_level": {"over_the_film's_valence_edge_eV": -0.36, "share_on_the_guest": 0.68}, "lowest_empty_level": {"over_the_film's_valence_edge_eV": 0.8, "share_on_the_guest": 0.54}, "atoms_within_3.6_Å_of_the_guest_xyz": "H -1.49 0.81 -0.33; N -0.02 0.95 1.59; H 1.67 -0.81 -0.16; H -0.43 -0.85 -1.73; H 0.42 1.82 -1.09; C -1.45 -1.60 0.57; Si -2.46 -0.06 0.67; Si -1.41 -2.01 -1.25; Si 2.27 -1.14 1.25; C 0.83 2.73 -0.56; Si 0.08 2.68 1.21; C 0.98 -1.48 2.47; Si 0.31 0.08 3.12; Si -0.44 -2.59 1.84; H -1.55 1.05 -2.76; H 1.79 -1.47 -2.73"}}}, "+2": {"mean_from_its_crystal_eV": {"r²SCAN": 2.7, "r²SCAN+rVV10": 2.58, "PBEsol": 3.19}, "mean_from_the_free_atom_eV": {"r²SCAN": -1.95, "r²SCAN+rVV10": -2.33, "PBEsol": -2.79, "HSE06": -1.89, "DD-PBE0": -1.92}, "r²SCAN_lowest_sites": {"cell 1": {"from_its_crystal_eV": 2.87, "charge_correction_in_that_eV": 1.24, "film's_bonds_changed": "none", "neighbours_Å": "N 2.15, N 2.16, N 2.16, N 2.28, N 2.33, Si 2.63", "guest's_Bader_charge_e": 1.39, "cell's_moment_μB": 3.0, "guest's_Hirshfeld_moment_μB": 2.58, "highest_filled_level": {"over_the_film's_valence_edge_eV": -0.65, "share_on_the_guest": 0.79}, "lowest_empty_level": {"over_the_film's_valence_edge_eV": 1.64, "share_on_the_guest": 0.65}, "atoms_within_3.6_Å_of_the_guest_xyz": "N 1.56 1.07 -1.00; N 0.81 -0.93 1.77; N 1.25 -1.55 -0.85; N -2.09 -0.92 0.07; N -0.45 -0.19 -2.27; H -0.18 1.62 2.03; Si -2.10 -0.14 -1.59; Si 0.98 -2.38 0.66; H -2.71 -0.27 0.56; Si 2.64 -0.35 -0.87; H -1.79 2.12 -0.48; Si 0.65 1.18 -2.53; H 2.06 1.92 -0.74; H 0.99 2.58 1.06; Si 0.39 -1.78 -2.40; C -2.50 1.63 -1.15; C 0.47 2.50 2.02; Si -2.11 -2.39 1.15; Si 2.44 -0.42 2.33; C -0.61 -3.38 0.59; H -0.13 2.42 -2.56; Si -0.15 -1.55 3.17; C 3.47 -0.51 0.76"}, "cell 2": {"from_its_crystal_eV": 2.8, "charge_correction_in_that_eV": 1.27, "film's_bonds_changed": {"broken": {"Si–N": 1, "C–H": 1}, "made": {"Si–H": 1}}, "neighbours_Å": "N 1.79, N 1.98, C 2.05, N 2.07, N 2.28, C 2.82", "guest's_Bader_charge_e": 1.85, "cell's_moment_μB": 1.0, "guest's_Hirshfeld_moment_μB": 1.06, "lowest_empty_level": {"over_the_film's_valence_edge_eV": -0.15, "share_on_the_guest": 0.63}, "atoms_within_3.6_Å_of_the_guest_xyz": "N 0.50 1.70 0.30; N 0.47 -0.02 -1.92; C -0.31 -1.70 1.10; N -2.03 0.31 -0.31; N 2.20 -0.58 0.17; H -0.07 -0.69 -2.48; H -2.51 -0.57 -0.16; H -1.32 -2.08 0.89; H 0.42 -2.49 0.87; Si 2.13 -0.60 -1.58; H 2.19 -1.54 0.53; Si 0.62 1.79 2.02; C -0.90 0.77 2.56; Si -2.32 1.22 1.32; Si -0.31 -1.02 2.81; H -1.37 -2.22 -1.56; Si 0.18 1.65 -2.57; N -1.29 2.25 -1.93; Si 1.26 3.09 -0.47; Si -2.69 1.23 -1.76; N 2.24 1.20 2.33; H -1.56 3.16 0.21; H 2.17 -2.01 -2.00; Si 3.33 0.30 1.32"}, "cell 3": {"from_its_crystal_eV": 2.69, "charge_correction_in_that_eV": 1.19, "film's_bonds_changed": {"broken": {"Si–N": 1}, "made": {"Si–N": 2}}, "neighbours_Å": "N 1.99, N 2.10, N 2.29, N 2.34, N 2.55", "guest's_Bader_charge_e": 1.37, "cell's_moment_μB": 3.0, "guest's_Hirshfeld_moment_μB": 2.6, "highest_filled_level": {"over_the_film's_valence_edge_eV": -0.13, "share_on_the_guest": 0.74}, "lowest_empty_level": {"over_the_film's_valence_edge_eV": 2.15, "share_on_the_guest": 0.59}, "atoms_within_3.6_Å_of_the_guest_xyz": "N 0.87 0.51 1.71; N -0.73 -1.84 -0.72; N -1.69 -0.31 1.51; N -0.97 0.36 -2.10; N 1.35 -0.71 -2.04; H 2.50 0.49 -0.05; H -1.07 -2.50 -0.02; Si -0.54 0.76 2.59; Si -2.00 -0.96 -1.65; Si 0.80 -2.25 -1.44; Si 2.39 1.06 1.32; H -1.48 1.22 -2.23; H 2.35 -0.58 -2.02; H -2.06 2.44 0.28; Si -3.18 0.33 0.68; Si 0.34 0.16 -3.26; H 1.77 -2.77 -0.46; H 0.54 -2.16 2.67; Si -1.89 -1.94 2.26; N -3.40 -0.24 -0.98; H -0.62 3.08 1.71"}, "cell 4": {"from_its_crystal_eV": 2.45, "charge_correction_in_that_eV": 1.26, "film's_bonds_changed": "none", "neighbours_Å": "H 1.94, H 1.95, H 2.13, N 2.17, N 2.22, N 2.23", "guest's_Bader_charge_e": 1.37, "cell's_moment_μB": 3.0, "guest's_Hirshfeld_moment_μB": 2.54, "highest_filled_level": {"over_the_film's_valence_edge_eV": -0.84, "share_on_the_guest": 0.7}, "lowest_empty_level": {"over_the_film's_valence_edge_eV": 1.62, "share_on_the_guest": 0.42}, "atoms_within_3.6_Å_of_the_guest_xyz": "H -1.36 1.35 -0.26; H 0.66 1.64 0.82; H 0.64 1.13 -1.69; N -1.77 -1.02 -0.71; N -0.68 -1.23 1.72; N 1.51 -1.62 -0.27; C 1.64 0.71 -1.95; Si -2.62 0.46 0.02; H 2.35 -1.39 0.25; Si -1.60 -2.30 0.56; Si 1.24 1.33 2.22; Si 1.82 -1.16 -1.93; H 2.76 -0.14 1.08; H 2.38 1.25 -1.36; C 2.23 -0.21 2.03; Si 0.99 -1.65 2.36; Si -1.36 -1.41 -2.48; Si -1.52 -0.09 2.93; C 0.47 -2.04 -2.76; Si 1.16 -3.31 0.18; C -2.89 0.81 1.90; N -0.56 -3.53 0.00; C -0.04 0.98 3.46"}}}, "+3": {"mean_from_its_crystal_eV": {"r²SCAN": 5.51, "r²SCAN+rVV10": 5.34, "PBEsol": 5.62}, "mean_from_the_free_atom_eV": {"r²SCAN": 0.86, "r²SCAN+rVV10": 0.43, "PBEsol": -0.35, "HSE06": 0.81, "DD-PBE0": 0.81}, "r²SCAN_lowest_sites": {"cell 1": {"from_its_crystal_eV": 5.93, "charge_correction_in_that_eV": 2.72, "film's_bonds_changed": "none", "neighbours_Å": "N 2.02, N 2.04, N 2.08, N 2.20, N 2.33", "guest's_Bader_charge_e": 1.71, "cell's_moment_μB": 2.0, "guest's_Hirshfeld_moment_μB": 1.86, "lowest_empty_level": {"over_the_film's_valence_edge_eV": -1.51, "share_on_the_guest": 0.74}, "atoms_within_3.6_Å_of_the_guest_xyz": "N 0.67 -0.91 1.68; N 1.41 1.07 -1.02; N 1.13 -1.51 -0.88; N -2.04 -0.80 0.06; N -0.54 -0.18 -2.26; H -0.21 1.60 1.88; Si 0.89 -2.42 0.61; H -2.60 -0.13 0.59; Si -2.20 -0.08 -1.63; Si 2.57 -0.35 -0.93; H 1.86 1.93 -0.71; Si 0.53 1.20 -2.59; H -1.84 2.19 -0.57; H 0.92 2.70 0.99; Si 0.28 -1.77 -2.45; C 0.39 2.52 1.92; Si 2.36 -0.39 2.28; C -2.58 1.69 -1.21; Si -2.19 -2.35 1.11; C 3.36 -0.49 0.71; C -0.71 -3.36 0.54; Si -0.27 -1.52 3.13; H -0.24 2.45 -2.60"}, "cell 2": {"from_its_crystal_eV": 5.76, "charge_correction_in_that_eV": 2.72, "film's_bonds_changed": {"broken": {"Si–C": 1}, "made": {"Si–N": 1}}, "neighbours_Å": "C 1.99, H 2.06, N 2.19, N 2.26, H 2.27, N 2.29, Si 2.54", "guest's_Bader_charge_e": 1.55, "cell's_moment_μB": 2.0, "guest's_Hirshfeld_moment_μB": 1.88, "highest_filled_level": {"over_the_film's_valence_edge_eV": -2.11, "share_on_the_guest": 0.49}, "lowest_empty_level": {"over_the_film's_valence_edge_eV": -1.0, "share_on_the_guest": 0.62}, "atoms_within_3.6_Å_of_the_guest_xyz": "C -1.21 1.13 1.11; H 1.27 1.04 1.25; N -1.53 -1.56 0.16; N -1.11 0.74 -1.83; H 2.05 0.70 -0.65; N 0.62 -1.48 -1.64; Si 0.38 0.15 -2.51; Si -1.98 1.61 -0.50; C 1.85 1.03 -1.69; Si 0.14 1.83 2.05; Si -0.51 -2.64 -0.88; H 0.48 -1.98 2.24; H 1.70 2.11 -1.66; Si -1.86 -1.96 1.87; Si -3.22 -1.08 -0.50; Si -2.89 0.77 1.78; C -0.37 -1.97 2.94; C -3.53 0.71 -0.02"}, "cell 3": {"from_its_crystal_eV": 5.04, "charge_correction_in_that_eV": 2.8, "film's_bonds_changed": {"broken": {"Si–N": 1}, "made": {"Si–N": 2}}, "neighbours_Å": "N 1.90, H 1.92, N 2.10, N 2.26, N 2.32, N 2.60", "guest's_Bader_charge_e": 1.64, "cell's_moment_μB": 2.0, "guest's_Hirshfeld_moment_μB": 1.94, "lowest_empty_level": {"over_the_film's_valence_edge_eV": -0.25, "share_on_the_guest": 0.6}, "atoms_within_3.6_Å_of_the_guest_xyz": "N 0.46 0.57 1.75; H 1.85 0.54 -0.02; N -1.01 -1.74 -0.58; N 0.99 -0.69 -1.91; N -1.25 0.44 -1.91; N -2.06 -0.28 1.57; Si 0.45 -2.29 -1.37; Si 1.99 1.17 1.42; H -1.35 -2.38 0.15; H 2.00 -0.60 -1.96; Si -2.33 -0.89 -1.53; Si -0.98 0.79 2.65; H -1.76 1.31 -2.02; H 1.44 -2.79 -0.40; Si -0.02 0.22 -3.18; H 0.18 -2.14 2.76; H -2.43 2.49 0.35"}, "cell 4": {"from_its_crystal_eV": 5.31, "charge_correction_in_that_eV": 2.74, "film's_bonds_changed": "none", "neighbours_Å": "H 1.81, H 1.93, N 2.13, N 2.15, H 2.16, N 2.17, C 2.58", "guest's_Bader_charge_e": 1.61, "cell's_moment_μB": 2.0, "guest's_Hirshfeld_moment_μB": 1.88, "lowest_empty_level": {"over_the_film's_valence_edge_eV": -1.07, "share_on_the_guest": 0.62}, "atoms_within_3.6_Å_of_the_guest_xyz": "H 0.35 1.67 0.61; H -1.34 1.35 -0.31; N -0.85 -1.22 1.53; N 1.34 -1.61 -0.50; H 0.55 1.17 -1.74; N -1.75 -0.92 -0.89; C 1.94 -0.15 1.69; H 2.20 -1.44 0.01; Si 1.03 1.42 2.04; H 2.57 -0.09 0.80; C 1.53 0.76 -2.08; Si -2.69 0.52 -0.17; Si 0.81 -1.65 2.16; Si -1.74 -2.27 0.33; Si 1.69 -1.11 -2.16; H 2.32 1.26 -1.51; Si -1.70 -0.04 2.75; Si -1.45 -1.35 -2.70; C -0.22 1.03 3.26; Si 0.99 -3.31 -0.04; C -3.04 0.85 1.69; N -0.72 -3.51 -0.21"}}}}, "doubts": ["Some of these results are doubtful; see the notes after them."], "notes_on_the_results": {"doubts": ["No lower charge than the stablest was tried.", "At charge +2 in cell 4, the film ends 0.07 eV lower in r²SCAN once the guest is taken out again, and that gain isn't counted.", "At charge +2, the cells' sites rank quite differently in HSE06 and DD-PBE0 than in r²SCAN, so the mean there is probably too high, and its levels unsure.", "At charge +3 in cell 4, the film ends 0.07 eV lower in r²SCAN once the guest is taken out again, and that gain isn't counted."]}, "run_times": ["the guest's starting places, by geometry alone, 4 runs: 12 to 13 s each on 4 vCPUs (AMD EPYC 9755).", "relaxations with a learned potential, and not DFT, 32 runs (141 atoms): 5 to 28 s each on one shared H100.", "relaxations at each charge, in r²SCAN at the searches' cutoff, in our DFT code, 4 runs (141 atoms): 218 to 267 s each on one H100.", "relaxations at each charge, in r²SCAN at the searches' cutoff, in our DFT code, 12 runs (141 atoms): 303 to 1,281 s each on 4 vCPUs (AMD EPYC, AMD EPYC 9755, AMD EPYC 9845, Intel Xeon).", "single points in r²SCAN, then r²SCAN+rVV10, then PBEsol, with the search for lower states, in our DFT code, 20 runs (140 to 141 atoms): 51 to 324 s each on 8 vCPUs (AMD EPYC, AMD EPYC 9755).", "single points in HSE06, then DD-PBE0, with the search for lower states, in our DFT code, 4 runs (140 atoms): 12 to 20 s each on one H200.", "relaxations of the film with the guest taken out, in r²SCAN at the searches' cutoff, in our DFT code, 8 runs (140 atoms): 193 to 501 s each on 4 vCPUs (AMD EPYC, AMD EPYC 9755, Intel Xeon).", "single points in r²SCAN, with the search for lower states, in our DFT code, 8 runs (140 atoms): 54 to 348 s each on 8 vCPUs (AMD EPYC, AMD EPYC 9755, Intel Xeon).", "single points in HSE06, then DD-PBE0, with the search for lower states, in our DFT code, 16 runs (141 atoms): 28 to 51 s each on one H100.", "the free atom in r²SCAN, in our DFT code (1 atoms): 92 s on 8 vCPUs (AMD EPYC).", "the free atom in r²SCAN+rVV10, in our DFT code (1 atoms): 97 s on 8 vCPUs (AMD EPYC).", "the free atom in PBEsol, in our DFT code (1 atoms): 85 s on 8 vCPUs (AMD EPYC).", "the free atom in HSE06, in our DFT code (1 atoms): 114 s on 8 vCPUs (AMD EPYC).", "the free atom in DD-PBE0, in our DFT code (1 atoms): 273 s on 8 vCPUs (Intel Xeon 6975P-C).", "the guest's own crystal, relaxed in r²SCAN, in our DFT code (1 atoms): 15 s on 8 vCPUs (AMD EPYC).", "the guest's own crystal, relaxed in r²SCAN+rVV10, in our DFT code (1 atoms): 14 s on 8 vCPUs (AMD EPYC).", "the guest's own crystal, relaxed in PBEsol, in our DFT code (1 atoms): 9 s on 8 vCPUs (AMD EPYC)."]}